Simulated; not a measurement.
{"material": "amorphous Sr₀.₉Lu₀.₁O₁.₀₅ on 4H-SiC", "family": "amorphous insulators on GaN and silicon carbide", "design": {"channel": "4H-SiC", "host": "Sr", "guest": "Lu", "share": 0.1, "nitrogen": 0}, "what": "one periodic stack of amorphous Sr₀.₉Lu₀.₁O₁.₀₅ and 4H-SiC(0001), with two interfaces", "formula": "Lu4Sr40C120H24O58Si120", "method": "Quenched from the melt with the learned potential PET-MAD, and partly relaxed in r²SCAN with the channel's inner planes held. The barriers use this stack's line-up, HSE06 edges for the channel, and dielectric-dependent PBE0 edges for the vibrating glass. The channel is two mirrored halves, whose backs are capped with hydrogen and face each other across a gap.", "check_against_measurements": {"summary": "Barriers for holes were compared with 18 photoemission values from three groups, mostly of simple oxides on GaN. A change of insulator within one group's values was 0.63 eV off, against 1.03 eV for predicting no change, but among the metal oxides alone it was hardly better than predicting no change. Barriers for electrons failed the same check (1.6 eV off, no better than no change), and oxynitrides, the interface's own dipole and the other properties are unchecked.", "properties": {"barrier for holes": {"bar": "missed, with an error in a change of 0.63 eV, where 0.5 was allowed and predicting no change gives 1.03", "least_change_taken_as_resolved": "0.65 eV"}}, "failed": {"barrier for electrons": "an error in a change of 1.63 eV, against a bar of 0.50 and 1.60 for predicting no change"}}, "known_limit": "Against 12 measured cases on GaN and SiC, ten of this method's conduction edges were within about 0.8 eV, as often high as low. MgO's was about 3 eV too low, and that of an oxide of Al and Ti 1.5 eV too high. So a change in the barrier for electrons between insulators was no better than predicting none.", "caveats": ["By our own rule, a cell is partly crystallised if its cations' strongest Bragg peak is over half a perfect crystal's. Glassy ones have 0.15 to 0.4 of it, and some lie between.", "The hybrid's gaps of these glasses can miss those of real films by about 2 eV either way. Silica's is 9.9 eV against a measured 8.9 (Afanas'ev and Stesmans, 2000), and MgO's barriers on GaN are 2.3 eV for holes and 0.1 for electrons, against a measured 1.2 and 2.8 (Supardan and colleagues, 2019)."], "quench_ps": 13.8, "partly_crystallised": false, "strongest_bragg_peak_of_the_cations": 0.286, "barriers_ev": {"electrons": 0.479, "holes": 0.734}, "r2scan_gap_at_one_k_point_ev": 1.365, "largest_force_left_ev_angstrom": 0.433, "structure_from_learned_potential": {"lattice_angstrom": [[9.228, 5.328, 0.0], [-9.228, 5.328, 0.0], [0.0, 0.0, 50.552]], "sites_fractional": [["Si", 0.9963, 0.4981, 0.542], ["Si", 0.1661, 0.8398, 0.5437], ["Si", 0.0044, 0.0089, 0.5433], ["Si", 0.1693, 0.3349, 0.5317], ["Si", 0.32, 0.6623, 0.5444], ["Si", 0.34, 0.1742, 0.5437], ["Si", 0.4981, 0.5109, 0.5429], ["Si", 0.6669, 0.8356, 0.5438], ["Si", 0.498, 0.9999, 0.5455], ["Si", 0.6685, 0.335, 0.5351], ["Si", 0.8322, 0.6685, 0.5443], ["Si", 0.837, 0.1651, 0.5433], ["C", 0.1612, 0.6686, 0.5301], ["C", 0.3359, 0.005, 0.5308], ["C", 0.1726, 0.169, 0.5289], ["C", 0.3328, 0.5054, 0.5287], ["C", 0.4945, 0.8313, 0.5319], ["C", 0.5026, 0.341, 0.5298], ["C", 0.6676, 0.6698, 0.5301], ["C", 0.8342, 0.0013, 0.5298], ["C", 0.6675, 0.1652, 0.5308], ["C", 0.8342, 0.5036, 0.5291], ["C", 0.9984, 0.8368, 0.5309], ["C", 0.0002, 0.333, 0.5288], ["Si", 0.1662, 0.668, 0.4929], ["Si", 0.3339, 0.0003, 0.4932], ["Si", 0.1674, 0.1651, 0.4914], ["Si", 0.3347, 0.5028, 0.4913], ["Si", 0.4982, 0.833, 0.4937], ["Si", 0.5003, 0.3347, 0.4919], ["Si", 0.6676, 0.6679, 0.4929], ["Si", 0.833, 0.9993, 0.4928], ["Si", 0.6661, 0.1647, 0.4923], ["Si", 0.8341, 0.5021, 0.4917], ["Si", 0.9989, 0.8336, 0.4933], ["Si", 0.9991, 0.333, 0.4912], ["C", 0.1667, 0.5, 0.4799], ["C", 0.3333, 0.8333, 0.4799], ["C", 0.1667, 1.0, 0.4799], ["C", 0.3333, 0.3333, 0.4799], ["C", 0.5, 0.6667, 0.4799], ["C", 0.5, 0.1667, 0.4799], ["C", 0.6667, 0.5, 0.4799], ["C", 0.8333, 0.8333, 0.4799], ["C", 0.6667, 1.0, 0.4799], ["C", 0.8333, 0.3333, 0.4799], ["C", 0.0, 0.6667, 0.4799], ["C", 0.0, 0.1667, 0.4799], ["Si", 0.1667, 0.5, 0.4425], ["Si", 0.3333, 0.8333, 0.4425], ["Si", 0.1667, 1.0, 0.4425], ["Si", 0.3333, 0.3333, 0.4425], ["Si", 0.5, 0.6667, 0.4425], ["Si", 0.5, 0.1667, 0.4425], ["Si", 0.6667, 0.5, 0.4425], ["Si", 0.8333, 0.8333, 0.4425], ["Si", 0.6667, 1.0, 0.4425], ["Si", 0.8333, 0.3333, 0.4425], ["Si", 0.0, 0.6667, 0.4425], ["Si", 0.0, 0.1667, 0.4425], ["C", 0.1667, 0.6667, 0.43], ["C", 0.3333, 0.0, 0.43], ["C", 0.1667, 0.1667, 0.43], ["C", 0.3333, 0.5, 0.43], ["C", 0.5, 0.8333, 0.43], ["C", 0.5, 0.3333, 0.43], ["C", 0.6667, 0.6667, 0.43], ["C", 0.8333, 0.0, 0.43], ["C", 0.6667, 0.1667, 0.43], ["C", 0.8333, 0.5, 0.43], ["C", 0.0, 0.8333, 0.43], ["C", 0.0, 0.3333, 0.43], ["Si", 0.1667, 0.6667, 0.3927], ["Si", 0.3333, 0.0, 0.3927], ["Si", 0.1667, 0.1667, 0.3927], ["Si", 0.3333, 0.5, 0.3927], ["Si", 0.5, 0.8333, 0.3927], ["Si", 0.5, 0.3333, 0.3927], ["Si", 0.6667, 0.6667, 0.3927], ["Si", 0.8333, 0.0, 0.3927], ["Si", 0.6667, 0.1667, 0.3927], ["Si", 0.8333, 0.5, 0.3927], ["Si", 0.0, 0.8333, 0.3927], ["Si", 0.0, 0.3333, 0.3927], ["C", 1.0, 0.5, 0.3803], ["C", 0.1667, 0.8333, 0.3803], ["C", 0.0, 0.0, 0.3803], ["C", 0.1667, 0.3333, 0.3803], ["C", 0.3333, 0.6667, 0.3803], ["C", 0.3333, 0.1667, 0.3803], ["C", 0.5, 0.5, 0.3803], ["C", 0.6667, 0.8333, 0.3803], ["C", 0.5, 1.0, 0.3803], ["C", 0.6667, 0.3333, 0.3803], ["C", 0.8333, 0.6667, 0.3803], ["C", 0.8333, 0.1667, 0.3803], ["Si", 1.0, 0.5, 0.3429], ["Si", 0.1667, 0.8333, 0.3429], ["Si", 0.0, 0.0, 0.3429], ["Si", 0.1667, 0.3333, 0.3429], ["Si", 0.3333, 0.6667, 0.3429], ["Si", 0.3333, 0.1667, 0.3429], ["Si", 0.5, 0.5, 0.3429], ["Si", 0.6667, 0.8333, 0.3429], ["Si", 0.5, 1.0, 0.3429], ["Si", 0.6667, 0.3333, 0.3429], ["Si", 0.8333, 0.6667, 0.3429], ["Si", 0.8333, 0.1667, 0.3429], ["C", 0.1667, 0.6667, 0.3304], ["C", 0.3333, 0.0, 0.3304], ["C", 0.1667, 0.1667, 0.3304], ["C", 0.3333, 0.5, 0.3304], ["C", 0.5, 0.8333, 0.3304], ["C", 0.5, 0.3333, 0.3304], ["C", 0.6667, 0.6667, 0.3304], ["C", 0.8333, 0.0, 0.3304], ["C", 0.6667, 0.1667, 0.3304], ["C", 0.8333, 0.5, 0.3304], ["C", 0.0, 0.8333, 0.3304], ["C", 0.0, 0.3333, 0.3304], ["H", 0.1667, 0.6667, 0.3092], ["H", 0.3333, 0.0, 0.3092], ["H", 0.1667, 0.1667, 0.3092], ["H", 0.3333, 0.5, 0.3092], ["H", 0.5, 0.8333, 0.3092], ["H", 0.5, 0.3333, 0.3092], ["H", 0.6667, 0.6667, 0.3092], ["H", 0.8333, 0.0, 0.3092], ["H", 0.6667, 0.1667, 0.3092], ["H", 0.8333, 0.5, 0.3092], ["H", 0.0, 0.8333, 0.3092], ["H", 0.0, 0.3333, 0.3092], ["Si", 0.9997, 0.5029, 0.9958], ["Si", 0.1721, 0.8361, 0.9995], ["Si", 0.0037, 0.001, 0.0083], ["Si", 0.1656, 0.3341, 0.998], ["Si", 0.3299, 0.6603, 0.9991], ["Si", 0.3369, 0.1689, 0.9982], ["Si", 0.5052, 0.5046, 0.9987], ["Si", 0.6665, 0.8311, 0.0097], ["Si", 0.5028, 0.9974, 0.9981], ["Si", 0.667, 0.3304, 0.9978], ["Si", 0.8379, 0.6797, 0.9976], ["Si", 0.8335, 0.1641, 0.9971], ["C", 0.1663, 0.6659, 0.0115], ["C", 0.3383, 0.0027, 0.0117], ["C", 0.1694, 0.1695, 0.0122], ["C", 0.3341, 0.4974, 0.0119], ["C", 0.4987, 0.8304, 0.0127], ["C", 0.5018, 0.3351, 0.0113], ["C", 0.6705, 0.667, 0.0136], ["C", 0.835, 0.0005, 0.013], ["C", 0.6688, 0.1641, 0.0113], ["C", 0.8341, 0.5057, 0.0097], ["C", 0.0042, 0.8348, 0.0133], ["C", 0.9982, 0.3338, 0.0104], ["Si", 0.1659, 0.6655, 0.049], ["Si", 0.3352, 0.0012, 0.0491], ["Si", 0.1685, 0.1683, 0.0503], ["Si", 0.3327, 0.499, 0.0492], ["Si", 0.4983, 0.8327, 0.0506], ["Si", 0.5003, 0.3332, 0.0489], ["Si", 0.6669, 0.6648, 0.0509], ["Si", 0.8338, 0.0014, 0.0514], ["Si", 0.6672, 0.1672, 0.0489], ["Si", 0.8337, 0.5009, 0.0482], ["Si", 0.0009, 0.8322, 0.0507], ["Si", 0.9994, 0.3348, 0.0485], ["C", 0.1667, 0.5, 0.0622], ["C", 0.3333, 0.8333, 0.0622], ["C", 0.1667, 1.0, 0.0622], ["C", 0.3333, 0.3333, 0.0622], ["C", 0.5, 0.6667, 0.0622], ["C", 0.5, 0.1667, 0.0622], ["C", 0.6667, 0.5, 0.0622], ["C", 0.8333, 0.8333, 0.0622], ["C", 0.6667, 1.0, 0.0622], ["C", 0.8333, 0.3333, 0.0622], ["C", 0.0, 0.6667, 0.0622], ["C", 0.0, 0.1667, 0.0622], ["Si", 0.1667, 0.5, 0.0996], ["Si", 0.3333, 0.8333, 0.0996], ["Si", 0.1667, 1.0, 0.0996], ["Si", 0.3333, 0.3333, 0.0996], ["Si", 0.5, 0.6667, 0.0996], ["Si", 0.5, 0.1667, 0.0996], ["Si", 0.6667, 0.5, 0.0996], ["Si", 0.8333, 0.8333, 0.0996], ["Si", 0.6667, 1.0, 0.0996], ["Si", 0.8333, 0.3333, 0.0996], ["Si", 0.0, 0.6667, 0.0996], ["Si", 0.0, 0.1667, 0.0996], ["C", 0.1667, 0.6667, 0.1121], ["C", 0.3333, 0.0, 0.1121], ["C", 0.1667, 0.1667, 0.1121], ["C", 0.3333, 0.5, 0.1121], ["C", 0.5, 0.8333, 0.1121], ["C", 0.5, 0.3333, 0.1121], ["C", 0.6667, 0.6667, 0.1121], ["C", 0.8333, 0.0, 0.1121], ["C", 0.6667, 0.1667, 0.1121], ["C", 0.8333, 0.5, 0.1121], ["C", 0.0, 0.8333, 0.1121], ["C", 0.0, 0.3333, 0.1121], ["Si", 0.1667, 0.6667, 0.1494], ["Si", 0.3333, 0.0, 0.1494], ["Si", 0.1667, 0.1667, 0.1494], ["Si", 0.3333, 0.5, 0.1494], ["Si", 0.5, 0.8333, 0.1494], ["Si", 0.5, 0.3333, 0.1494], ["Si", 0.6667, 0.6667, 0.1494], ["Si", 0.8333, 0.0, 0.1494], ["Si", 0.6667, 0.1667, 0.1494], ["Si", 0.8333, 0.5, 0.1494], ["Si", 0.0, 0.8333, 0.1494], ["Si", 0.0, 0.3333, 0.1494], ["C", 1.0, 0.5, 0.1618], ["C", 0.1667, 0.8333, 0.1618], ["C", 0.0, 0.0, 0.1618], ["C", 0.1667, 0.3333, 0.1618], ["C", 0.3333, 0.6667, 0.1618], ["C", 0.3333, 0.1667, 0.1618], ["C", 0.5, 0.5, 0.1618], ["C", 0.6667, 0.8333, 0.1618], ["C", 0.5, 1.0, 0.1618], ["C", 0.6667, 0.3333, 0.1618], ["C", 0.8333, 0.6667, 0.1618], ["C", 0.8333, 0.1667, 0.1618], ["Si", 1.0, 0.5, 0.1992], ["Si", 0.1667, 0.8333, 0.1992], ["Si", 0.0, 0.0, 0.1992], ["Si", 0.1667, 0.3333, 0.1992], ["Si", 0.3333, 0.6667, 0.1992], ["Si", 0.3333, 0.1667, 0.1992], ["Si", 0.5, 0.5, 0.1992], ["Si", 0.6667, 0.8333, 0.1992], ["Si", 0.5, 1.0, 0.1992], ["Si", 0.6667, 0.3333, 0.1992], ["Si", 0.8333, 0.6667, 0.1992], ["Si", 0.8333, 0.1667, 0.1992], ["C", 0.1667, 0.6667, 0.2117], ["C", 0.3333, 0.0, 0.2117], ["C", 0.1667, 0.1667, 0.2117], ["C", 0.3333, 0.5, 0.2117], ["C", 0.5, 0.8333, 0.2117], ["C", 0.5, 0.3333, 0.2117], ["C", 0.6667, 0.6667, 0.2117], ["C", 0.8333, 0.0, 0.2117], ["C", 0.6667, 0.1667, 0.2117], ["C", 0.8333, 0.5, 0.2117], ["C", 0.0, 0.8333, 0.2117], ["C", 0.0, 0.3333, 0.2117], ["H", 0.1667, 0.6667, 0.2329], ["H", 0.3333, 0.0, 0.2329], ["H", 0.1667, 0.1667, 0.2329], ["H", 0.3333, 0.5, 0.2329], ["H", 0.5, 0.8333, 0.2329], ["H", 0.5, 0.3333, 0.2329], ["H", 0.6667, 0.6667, 0.2329], ["H", 0.8333, 0.0, 0.2329], ["H", 0.6667, 0.1667, 0.2329], ["H", 0.8333, 0.5, 0.2329], ["H", 0.0, 0.8333, 0.2329], ["H", 0.0, 0.3333, 0.2329], ["Sr", 0.2411, 0.0517, 0.7321], ["O", 0.25, 0.5501, 0.7166], ["Sr", 0.927, 0.0746, 0.8228], ["O", 0.1657, 0.2708, 0.904], ["O", 0.263, 0.6353, 0.8482], ["O", 0.9805, 0.6158, 0.8133], ["Sr", 0.757, 0.6031, 0.8328], ["O", 0.337, 0.661, 0.9675], ["O", 0.0141, 0.8914, 0.7129], ["O", 0.7159, 0.7441, 0.7498], ["Sr", 0.7143, 0.1586, 0.6108], ["Sr", 0.8552, 0.3303, 0.7227], ["O", 0.6882, 0.8969, 0.6957], ["O", 0.8349, 0.1311, 0.966], ["Lu", 0.6005, 0.108, 0.8356], ["Sr", 0.9677, 0.1812, 0.6663], ["O", 0.8274, 0.6508, 0.5764], ["Sr", 0.8134, 0.3811, 0.788], ["O", 0.4818, 0.6547, 0.648], ["Sr", 0.8281, 0.4391, 0.6557], ["O", 0.9303, 0.2351, 0.7873], ["Sr", 0.1551, 0.7078, 0.7285], ["O", 0.8452, 0.7249, 0.9668], ["Sr", 0.5507, 0.0161, 0.6772], ["O", 0.1626, 0.3212, 0.9663], ["O", 0.5072, 0.0099, 0.5777], ["Lu", 0.2621, 0.3666, 0.7113], ["O", 0.1627, 0.8436, 0.9682], ["Sr", 0.469, 0.0, 0.7618], ["O", 0.1876, 0.2178, 0.8382], ["Sr", 0.4559, 0.8287, 0.8721], ["O", 0.1961, 0.8872, 0.7662], ["O", 0.8534, 0.4759, 0.8934], ["O", 0.5701, 0.267, 0.6294], ["O", 0.8474, 0.835, 0.8115], ["O", 0.0089, 0.6039, 0.6863], ["O", 0.7585, 0.6354, 0.6601], ["Sr", 0.5723, 0.7903, 0.9491], ["Sr", 0.4002, 0.2708, 0.8122], ["O", 0.5351, 0.5401, 0.9676], ["Sr", 0.0665, 0.8399, 0.6678], ["O", 0.2482, 0.816, 0.6368], ["O", 0.283, 0.6277, 0.5756], ["O", 0.4297, 0.7034, 0.9118], ["O", 0.3611, 0.2025, 0.5749], ["O", 0.5314, 0.3434, 0.9131], ["Sr", 0.0824, 0.65, 0.6035], ["O", 0.8979, 0.5501, 0.7468], ["O", 0.7728, 0.2354, 0.6802], ["O", 0.7477, 0.3309, 0.8381], ["O", 0.6726, 0.839, 0.5754], ["Sr", 0.475, 0.1238, 0.9359], ["Sr", 0.8678, 0.8726, 0.6023], ["Sr", 0.3008, 0.4373, 0.8647], ["Sr", 0.2491, 0.7784, 0.806], ["O", 0.6598, 0.3138, 0.9663], ["O", 0.9729, 0.4656, 0.5729], ["O", 0.8556, 0.174, 0.5746], ["Lu", 0.7061, 0.8135, 0.6595], ["Sr", 0.8066, 0.647, 0.7103], ["Sr", 0.9382, 0.7549, 0.776], ["Sr", 0.7656, 0.5118, 0.938], ["Sr", 0.4885, 0.4422, 0.6602], ["Sr", 0.8693, 0.9861, 0.7304], ["Sr", 0.571, 0.4305, 0.751], ["Sr", 0.3627, 0.4057, 0.9347], ["Sr", 0.6023, 0.4143, 0.5925], ["O", 0.031, 0.0456, 0.5743], ["O", 0.4032, 0.7429, 0.7714], ["O", 0.3237, 0.1691, 0.9663], ["Sr", 0.0948, 0.9923, 0.9451], ["O", 0.9998, 0.5057, 0.9633], ["O", 0.9385, 0.9535, 0.6473], ["O", 0.0128, 0.4019, 0.6307], ["O", 0.0325, 0.2386, 0.7217], ["O", 0.5027, 0.9702, 0.9668], ["O", 0.2303, 0.3366, 0.6706], ["O", 0.2301, 0.9553, 0.9139], ["Sr", 0.6056, 0.742, 0.7943], ["O", 0.5048, 0.4881, 0.7075], ["O", 0.5137, 0.4103, 0.8555], ["O", 0.6694, 0.9594, 0.6353], ["Sr", 0.2204, 0.5797, 0.6648], ["O", 0.4795, 0.5162, 0.5742], ["Sr", 0.334, 0.0321, 0.6076], ["Sr", 0.216, 0.725, 0.9349], ["Sr", 0.9898, 0.3057, 0.9351], ["Sr", 0.2695, 0.1287, 0.8796], ["O", 0.3746, 0.9357, 0.7133], ["Sr", 0.9994, 0.5021, 0.8525], ["Sr", 0.5019, 0.7171, 0.7259], ["O", 0.639, 0.245, 0.7514], ["O", 0.3048, 0.2912, 0.7515], ["O", 0.5145, 0.1059, 0.8733], ["O", 0.4363, 0.0568, 0.8092], ["O", 0.1704, 0.85, 0.5754], ["Lu", 0.6361, 0.3423, 0.8779], ["Sr", 0.1485, 0.3759, 0.7664], ["O", 0.6498, 0.9454, 0.8366], ["Sr", 0.0958, 0.3365, 0.5926], ["Sr", 0.4774, 0.7687, 0.6068], ["O", 0.6025, 0.5015, 0.7965]]}, "structure_after_r2scan": {"lattice_angstrom": [[9.228, 5.328, 0.0], [-9.228, 5.328, 0.0], [0.0, 0.0, 50.552]], "sites_fractional": [["Si", 0.9967, 0.4984, 0.5424], ["Si", 0.1632, 0.8373, 0.5441], ["Si", 0.0029, 0.0093, 0.5434], ["Si", 0.1691, 0.3343, 0.5322], ["Si", 0.3202, 0.6617, 0.5439], ["Si", 0.3396, 0.1731, 0.5441], ["Si", 0.498, 0.508, 0.5432], ["Si", 0.6659, 0.8347, 0.5437], ["Si", 0.4954, 0.9965, 0.5447], ["Si", 0.6665, 0.3339, 0.5346], ["Si", 0.8288, 0.6656, 0.5443], ["Si", 0.8349, 0.165, 0.5426], ["C", 0.1608, 0.6684, 0.5301], ["C", 0.3332, 0.0029, 0.531], ["C", 0.172, 0.1687, 0.529], ["C", 0.3328, 0.5038, 0.5287], ["C", 0.4946, 0.8302, 0.5314], ["C", 0.5014, 0.3393, 0.5299], ["C", 0.666, 0.6685, 0.5302], ["C", 0.8328, 0.0008, 0.5297], ["C", 0.6652, 0.1648, 0.5305], ["C", 0.833, 0.5017, 0.5294], ["C", 0.9964, 0.8357, 0.5313], ["C", 0.9999, 0.3333, 0.5288], ["Si", 0.1661, 0.6679, 0.493], ["Si", 0.3331, 0.9998, 0.4935], ["Si", 0.1673, 0.1651, 0.4915], ["Si", 0.3347, 0.5025, 0.4914], ["Si", 0.4979, 0.8324, 0.4936], ["Si", 0.5002, 0.3345, 0.4919], ["Si", 0.6672, 0.6676, 0.4931], ["Si", 0.8329, 0.9991, 0.4929], ["Si", 0.6657, 0.1646, 0.4921], ["Si", 0.834, 0.5019, 0.4917], ["Si", 0.9983, 0.8335, 0.4935], ["Si", 0.9996, 0.3332, 0.4914], ["C", 0.1667, 0.5, 0.4799], ["C", 0.3333, 0.8333, 0.4799], ["C", 0.1667, 1.0, 0.4799], ["C", 0.3333, 0.3333, 0.4799], ["C", 0.5, 0.6667, 0.4799], ["C", 0.5, 0.1667, 0.4799], ["C", 0.6667, 0.5, 0.4799], ["C", 0.8333, 0.8333, 0.4799], ["C", 0.6667, 1.0, 0.4799], ["C", 0.8333, 0.3333, 0.4799], ["C", 0.0, 0.6667, 0.4799], ["C", 0.0, 0.1667, 0.4799], ["Si", 0.1667, 0.5, 0.4425], ["Si", 0.3333, 0.8333, 0.4425], ["Si", 0.1667, 1.0, 0.4425], ["Si", 0.3333, 0.3333, 0.4425], ["Si", 0.5, 0.6667, 0.4425], ["Si", 0.5, 0.1667, 0.4425], ["Si", 0.6667, 0.5, 0.4425], ["Si", 0.8333, 0.8333, 0.4425], ["Si", 0.6667, 1.0, 0.4425], ["Si", 0.8333, 0.3333, 0.4425], ["Si", 0.0, 0.6667, 0.4425], ["Si", 0.0, 0.1667, 0.4425], ["C", 0.1667, 0.6667, 0.43], ["C", 0.3333, 0.0, 0.43], ["C", 0.1667, 0.1667, 0.43], ["C", 0.3333, 0.5, 0.43], ["C", 0.5, 0.8333, 0.43], ["C", 0.5, 0.3333, 0.43], ["C", 0.6667, 0.6667, 0.43], ["C", 0.8333, 0.0, 0.43], ["C", 0.6667, 0.1667, 0.43], ["C", 0.8333, 0.5, 0.43], ["C", 0.0, 0.8333, 0.43], ["C", 0.0, 0.3333, 0.43], ["Si", 0.1667, 0.6667, 0.3927], ["Si", 0.3333, 0.0, 0.3927], ["Si", 0.1667, 0.1667, 0.3927], ["Si", 0.3333, 0.5, 0.3927], ["Si", 0.5, 0.8333, 0.3927], ["Si", 0.5, 0.3333, 0.3927], ["Si", 0.6667, 0.6667, 0.3927], ["Si", 0.8333, 0.0, 0.3927], ["Si", 0.6667, 0.1667, 0.3927], ["Si", 0.8333, 0.5, 0.3927], ["Si", 0.0, 0.8333, 0.3927], ["Si", 0.0, 0.3333, 0.3927], ["C", 1.0, 0.5, 0.3803], ["C", 0.1667, 0.8333, 0.3803], ["C", 0.0, 0.0, 0.3803], ["C", 0.1667, 0.3333, 0.3803], ["C", 0.3333, 0.6667, 0.3803], ["C", 0.3333, 0.1667, 0.3803], ["C", 0.5, 0.5, 0.3803], ["C", 0.6667, 0.8333, 0.3803], ["C", 0.5, 1.0, 0.3803], ["C", 0.6667, 0.3333, 0.3803], ["C", 0.8333, 0.6667, 0.3803], ["C", 0.8333, 0.1667, 0.3803], ["Si", 1.0, 0.5, 0.3429], ["Si", 0.1667, 0.8333, 0.3429], ["Si", 0.0, 0.0, 0.3429], ["Si", 0.1667, 0.3333, 0.3429], ["Si", 0.3333, 0.6667, 0.3429], ["Si", 0.3333, 0.1667, 0.3429], ["Si", 0.5, 0.5, 0.3429], ["Si", 0.6667, 0.8333, 0.3429], ["Si", 0.5, 1.0, 0.3429], ["Si", 0.6667, 0.3333, 0.3429], ["Si", 0.8333, 0.6667, 0.3429], ["Si", 0.8333, 0.1667, 0.3429], ["C", 0.1667, 0.6667, 0.3304], ["C", 0.3333, 0.0, 0.3304], ["C", 0.1667, 0.1667, 0.3304], ["C", 0.3333, 0.5, 0.3304], ["C", 0.5, 0.8333, 0.3304], ["C", 0.5, 0.3333, 0.3304], ["C", 0.6667, 0.6667, 0.3304], ["C", 0.8333, 0.0, 0.3304], ["C", 0.6667, 0.1667, 0.3304], ["C", 0.8333, 0.5, 0.3304], ["C", 0.0, 0.8333, 0.3304], ["C", 0.0, 0.3333, 0.3304], ["H", 0.1667, 0.6667, 0.3092], ["H", 0.3333, 0.0, 0.3092], ["H", 0.1667, 0.1667, 0.3092], ["H", 0.3333, 0.5, 0.3092], ["H", 0.5, 0.8333, 0.3092], ["H", 0.5, 0.3333, 0.3092], ["H", 0.6667, 0.6667, 0.3092], ["H", 0.8333, 0.0, 0.3092], ["H", 0.6667, 0.1667, 0.3092], ["H", 0.8333, 0.5, 0.3092], ["H", 0.0, 0.8333, 0.3092], ["H", 0.0, 0.3333, 0.3092], ["Si", 0.9973, 0.4994, 0.9963], ["Si", 0.171, 0.8335, 0.9995], ["Si", 0.0017, 0.9989, 0.0084], ["Si", 0.1637, 0.3325, 0.9982], ["Si", 0.3276, 0.6584, 0.9996], ["Si", 0.3344, 0.1654, 0.9982], ["Si", 0.5022, 0.5016, 0.9989], ["Si", 0.6654, 0.8297, 0.0093], ["Si", 0.5029, 0.9951, 0.9985], ["Si", 0.6639, 0.3272, 0.9981], ["Si", 0.8359, 0.6761, 0.9976], ["Si", 0.8324, 0.1628, 0.9975], ["C", 0.164, 0.6637, 0.0118], ["C", 0.3373, 0.0004, 0.0117], ["C", 0.1674, 0.1673, 0.0122], ["C", 0.3323, 0.4955, 0.0121], ["C", 0.4975, 0.8282, 0.013], ["C", 0.4995, 0.3326, 0.0114], ["C", 0.6688, 0.6655, 0.0133], ["C", 0.8334, 0.9991, 0.0134], ["C", 0.6679, 0.1629, 0.0116], ["C", 0.8318, 0.5025, 0.0098], ["C", 0.0026, 0.8329, 0.013], ["C", 0.9972, 0.3322, 0.0108], ["Si", 0.1656, 0.665, 0.049], ["Si", 0.3353, 0.0009, 0.049], ["Si", 0.1681, 0.1676, 0.0502], ["Si", 0.3321, 0.4984, 0.0491], ["Si", 0.4982, 0.832, 0.0506], ["Si", 0.4997, 0.3326, 0.0488], ["Si", 0.6665, 0.6647, 0.0507], ["Si", 0.8334, 0.0011, 0.0515], ["Si", 0.6671, 0.167, 0.0489], ["Si", 0.8332, 0.5004, 0.0481], ["Si", 0.0007, 0.8321, 0.0505], ["Si", 0.999, 0.3344, 0.0485], ["C", 0.1667, 0.5, 0.0622], ["C", 0.3333, 0.8333, 0.0622], ["C", 0.1667, 1.0, 0.0622], ["C", 0.3333, 0.3333, 0.0622], ["C", 0.5, 0.6667, 0.0622], ["C", 0.5, 0.1667, 0.0622], ["C", 0.6667, 0.5, 0.0622], ["C", 0.8333, 0.8333, 0.0622], ["C", 0.6667, 1.0, 0.0622], ["C", 0.8333, 0.3333, 0.0622], ["C", 0.0, 0.6667, 0.0622], ["C", 0.0, 0.1667, 0.0622], ["Si", 0.1667, 0.5, 0.0996], ["Si", 0.3333, 0.8333, 0.0996], ["Si", 0.1667, 1.0, 0.0996], ["Si", 0.3333, 0.3333, 0.0996], ["Si", 0.5, 0.6667, 0.0996], ["Si", 0.5, 0.1667, 0.0996], ["Si", 0.6667, 0.5, 0.0996], ["Si", 0.8333, 0.8333, 0.0996], ["Si", 0.6667, 1.0, 0.0996], ["Si", 0.8333, 0.3333, 0.0996], ["Si", 0.0, 0.6667, 0.0996], ["Si", 0.0, 0.1667, 0.0996], ["C", 0.1667, 0.6667, 0.1121], ["C", 0.3333, 0.0, 0.1121], ["C", 0.1667, 0.1667, 0.1121], ["C", 0.3333, 0.5, 0.1121], ["C", 0.5, 0.8333, 0.1121], ["C", 0.5, 0.3333, 0.1121], ["C", 0.6667, 0.6667, 0.1121], ["C", 0.8333, 0.0, 0.1121], ["C", 0.6667, 0.1667, 0.1121], ["C", 0.8333, 0.5, 0.1121], ["C", 0.0, 0.8333, 0.1121], ["C", 0.0, 0.3333, 0.1121], ["Si", 0.1667, 0.6667, 0.1494], ["Si", 0.3333, 0.0, 0.1494], ["Si", 0.1667, 0.1667, 0.1494], ["Si", 0.3333, 0.5, 0.1494], ["Si", 0.5, 0.8333, 0.1494], ["Si", 0.5, 0.3333, 0.1494], ["Si", 0.6667, 0.6667, 0.1494], ["Si", 0.8333, 0.0, 0.1494], ["Si", 0.6667, 0.1667, 0.1494], ["Si", 0.8333, 0.5, 0.1494], ["Si", 0.0, 0.8333, 0.1494], ["Si", 0.0, 0.3333, 0.1494], ["C", 1.0, 0.5, 0.1618], ["C", 0.1667, 0.8333, 0.1618], ["C", 0.0, 0.0, 0.1618], ["C", 0.1667, 0.3333, 0.1618], ["C", 0.3333, 0.6667, 0.1618], ["C", 0.3333, 0.1667, 0.1618], ["C", 0.5, 0.5, 0.1618], ["C", 0.6667, 0.8333, 0.1618], ["C", 0.5, 1.0, 0.1618], ["C", 0.6667, 0.3333, 0.1618], ["C", 0.8333, 0.6667, 0.1618], ["C", 0.8333, 0.1667, 0.1618], ["Si", 1.0, 0.5, 0.1992], ["Si", 0.1667, 0.8333, 0.1992], ["Si", 0.0, 0.0, 0.1992], ["Si", 0.1667, 0.3333, 0.1992], ["Si", 0.3333, 0.6667, 0.1992], ["Si", 0.3333, 0.1667, 0.1992], ["Si", 0.5, 0.5, 0.1992], ["Si", 0.6667, 0.8333, 0.1992], ["Si", 0.5, 1.0, 0.1992], ["Si", 0.6667, 0.3333, 0.1992], ["Si", 0.8333, 0.6667, 0.1992], ["Si", 0.8333, 0.1667, 0.1992], ["C", 0.1667, 0.6667, 0.2117], ["C", 0.3333, 0.0, 0.2117], ["C", 0.1667, 0.1667, 0.2117], ["C", 0.3333, 0.5, 0.2117], ["C", 0.5, 0.8333, 0.2117], ["C", 0.5, 0.3333, 0.2117], ["C", 0.6667, 0.6667, 0.2117], ["C", 0.8333, 0.0, 0.2117], ["C", 0.6667, 0.1667, 0.2117], ["C", 0.8333, 0.5, 0.2117], ["C", 0.0, 0.8333, 0.2117], ["C", 0.0, 0.3333, 0.2117], ["H", 0.1667, 0.6667, 0.2329], ["H", 0.3333, 0.0, 0.2329], ["H", 0.1667, 0.1667, 0.2329], ["H", 0.3333, 0.5, 0.2329], ["H", 0.5, 0.8333, 0.2329], ["H", 0.5, 0.3333, 0.2329], ["H", 0.6667, 0.6667, 0.2329], ["H", 0.8333, 0.0, 0.2329], ["H", 0.6667, 0.1667, 0.2329], ["H", 0.8333, 0.5, 0.2329], ["H", 0.0, 0.8333, 0.2329], ["H", 0.0, 0.3333, 0.2329], ["Sr", 0.2428, 0.0221, 0.7337], ["O", 0.2383, 0.5148, 0.713], ["Sr", 0.9275, 0.0342, 0.8308], ["O", 0.1587, 0.2348, 0.9057], ["O", 0.2633, 0.6024, 0.8468], ["O", 0.9854, 0.5887, 0.8121], ["Sr", 0.7697, 0.5849, 0.8331], ["O", 0.3319, 0.6578, 0.9681], ["O", 0.0156, 0.8556, 0.7151], ["O", 0.714, 0.7036, 0.7477], ["Sr", 0.6974, 0.1175, 0.6092], ["Sr", 0.8495, 0.2915, 0.7229], ["O", 0.6718, 0.8355, 0.6934], ["O", 0.8342, 0.1279, 0.9665], ["Lu", 0.626, 0.0918, 0.8372], ["Sr", 0.9459, 0.1225, 0.6604], ["O", 0.8188, 0.6433, 0.5763], ["Sr", 0.8036, 0.3585, 0.7883], ["O", 0.4688, 0.5964, 0.6447], ["Sr", 0.8204, 0.3944, 0.6555], ["O", 0.9216, 0.2273, 0.805], ["Sr", 0.1519, 0.6721, 0.7279], ["O", 0.8428, 0.7181, 0.9665], ["Sr", 0.5405, 0.965, 0.675], ["O", 0.1592, 0.3196, 0.9666], ["O", 0.5027, 0.0011, 0.5767], ["Lu", 0.2335, 0.3211, 0.7159], ["O", 0.1614, 0.838, 0.9682], ["Sr", 0.4726, 0.9624, 0.7634], ["O", 0.2049, 0.1942, 0.8391], ["Sr", 0.443, 0.8077, 0.873], ["O", 0.2039, 0.8499, 0.7659], ["O", 0.8539, 0.4327, 0.8956], ["O", 0.5647, 0.2337, 0.6287], ["O", 0.8446, 0.8096, 0.8097], ["O", 0.0124, 0.5817, 0.6828], ["O", 0.7168, 0.5573, 0.6592], ["Sr", 0.5601, 0.7727, 0.9488], ["Sr", 0.43, 0.2466, 0.8166], ["O", 0.5296, 0.534, 0.9677], ["Sr", 0.1178, 0.8346, 0.6712], ["O", 0.2856, 0.8069, 0.6354], ["O", 0.283, 0.6267, 0.5751], ["O", 0.4112, 0.6773, 0.9123], ["O", 0.3624, 0.2019, 0.5753], ["O", 0.5264, 0.3275, 0.9132], ["Sr", 0.0927, 0.6507, 0.6046], ["O", 0.8912, 0.5159, 0.7446], ["O", 0.771, 0.1853, 0.68], ["O", 0.731, 0.3211, 0.8381], ["O", 0.6723, 0.8392, 0.5753], ["Sr", 0.4694, 0.1112, 0.9371], ["Sr", 0.8697, 0.8652, 0.6017], ["Sr", 0.3101, 0.4182, 0.8657], ["Sr", 0.2531, 0.7404, 0.8058], ["O", 0.653, 0.3069, 0.9667], ["O", 0.977, 0.4704, 0.5735], ["O", 0.8504, 0.176, 0.5739], ["Lu", 0.6957, 0.7509, 0.6576], ["Sr", 0.8131, 0.6153, 0.708], ["Sr", 0.9418, 0.7255, 0.7744], ["Sr", 0.7653, 0.4998, 0.9381], ["Sr", 0.4601, 0.3787, 0.6636], ["Sr", 0.8583, 0.9415, 0.7272], ["Sr", 0.5654, 0.3877, 0.75], ["Sr", 0.3563, 0.3866, 0.9354], ["Sr", 0.6033, 0.4343, 0.6004], ["O", 0.0291, 0.0496, 0.5743], ["O", 0.4118, 0.7106, 0.7699], ["O", 0.3185, 0.1624, 0.9663], ["Sr", 0.0908, 0.9827, 0.9442], ["O", 0.9939, 0.4984, 0.9639], ["O", 0.9365, 0.8844, 0.6483], ["O", 0.0072, 0.3571, 0.6313], ["O", 0.0144, 0.2027, 0.7347], ["O", 0.5071, 0.9662, 0.9674], ["O", 0.1955, 0.2677, 0.6756], ["O", 0.2237, 0.9317, 0.9142], ["Sr", 0.607, 0.6911, 0.7907], ["O", 0.475, 0.4336, 0.7092], ["O", 0.5317, 0.4179, 0.8563], ["O", 0.6916, 0.9217, 0.6336], ["Sr", 0.2084, 0.5264, 0.6647], ["O", 0.4793, 0.5122, 0.5745], ["Sr", 0.3385, 0.0267, 0.6068], ["Sr", 0.2013, 0.7056, 0.9352], ["Sr", 0.9834, 0.2975, 0.9345], ["Sr", 0.2707, 0.1057, 0.8807], ["O", 0.3452, 0.9039, 0.7067], ["Sr", 0.994, 0.4422, 0.8472], ["Sr", 0.4921, 0.6637, 0.7249], ["O", 0.6382, 0.2039, 0.7514], ["O", 0.3005, 0.2571, 0.7552], ["O", 0.5078, 0.0943, 0.8717], ["O", 0.4578, 0.0141, 0.8102], ["O", 0.1618, 0.8435, 0.5759], ["Lu", 0.6379, 0.3271, 0.8785], ["Sr", 0.1283, 0.3074, 0.777], ["O", 0.6799, 0.9413, 0.8503], ["Sr", 0.0908, 0.3269, 0.5905], ["Sr", 0.4721, 0.7408, 0.6071], ["O", 0.622, 0.4669, 0.7953]]}, "definitions": "The barrier for holes is the channel's valence edge less the insulator's, and that for electrons is the insulator's conduction edge less the channel's. By our own rule, the glass's valence edge passes over one filled level for every 20 anions, which in oxides usually puts it 0.2 to 0.7 eV under the highest, and with nitrogen can put it further. Its conduction edge passes over up to as many empty levels that are spread over fewer than ten atoms.", "run_times": ["r²SCAN and HSE06 on the channel's crystal (8 atoms): 8 s on 16 vCPUs (Intel Xeon).", "melt, quench and vibrations of the glass with PET-MAD, 6 runs (90 atoms): 527 to 1,215 s each on 4 vCPUs (Intel Xeon).", "r²SCAN relaxation of the glass in the DFT code, 6 runs (90 atoms): 305 to 1,094 s each on 16 vCPUs (Intel Xeon).", "levels of the glass in the DFT code, once with HSE06 and twice with dielectric-dependent PBE0, 6 runs (90 atoms): 444 to 927 s each on 16 vCPUs (Intel Xeon).", "melt and quench of the insulator on the channel with PET-MAD, 10 runs (270 atoms): 503 to 1,944 s each on 16 vCPUs (AMD EPYC, Intel Xeon).", "r²SCAN relaxation of the stack in the DFT code, 10 runs (366 atoms): 303 to 903 s each on 16 vCPUs (Intel Xeon)."]}